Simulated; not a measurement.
{"material": "amorphous Ga₂Ti₂O₇ on monolayer WS₂", "family": "amorphous insulators on monolayer channels", "design": {"channel": "WS2", "host": "Ga", "guest": "Ti", "share": 0.5, "nitrogen": 0}, "what": "one periodic stack of amorphous Ga₂Ti₂O₇ and monolayer WS₂, with two interfaces", "formula": "Ga22Ti22W12H8O81S24", "method": "A stack is periodic, with one perfect trigonal prismatic sheet of 12 formula units between the two faces of a film of the insulator. The film was melted and quenched alone by the learned potential PET-MAD, with every mass set to 25 u, and four hydrogens on each face, which extra anions balance (two H₂O in an oxide). Restraints kept it within 21 Å, the anions apart, and each hydrogen on an anion near its face. That potential, with D3's dispersion, laid the sheet on the film and set the stack's height. Then r²SCAN+rVV10 relaxed its atoms for up to about eight steps at Γ, and r²SCAN at one other k-point lined up the sheet and the film's middle by the potentials at their atoms. The insulator's edges are medians over 6 cells of the glass alone, which PET-MAD quenched and r²SCAN relaxed. They are from PBE0 with 1/ε∞ of exact exchange, in one snapshot of PET-MAD's zero-point and 300 K vibrations. The sheet is cut from the 2H crystal, as r²SCAN+rVV10 relaxes that. Its edges are the free sheet's in HSE06, each moved as spin–orbit coupling moves r²SCAN's. The code is our DFT code, but for the crystal, the spin–orbit shifts and the glass's ε∞, which are VASP's.", "check_against_measurements": {"summary": "This method failed its check, against 20 barriers for holes by photoemission on MoS₂ and WS₂ of one or more layers. A change of insulator was 1.31 eV off (root mean square), where 0.5 was allowed and predicting no change gives 1.28. The values were 1.0 eV off, and the worst, one each of TiO₂ and ZnO, 2.5 eV. Three changes of channel on silica were 0.95 eV off, against 0.57. Six conduction edges by internal photoemission were from 0.4 eV too low to 1.4 eV too high. These figures are from before hydrogen was tethered to the anions in the melt. The channel's gap, which the barrier for electrons subtracts, is unchecked, as are the density, the permittivity and the bonds.", "properties": {}}, "caveats": ["The barriers rest on the dipoles of the film's faces, which the potential and the assumed amount of hydrogen set, and the standard errors leave that out. The potential feels no long-range field, and nothing keeps a film unpolarised. So a stack's barriers are for the film's middle, between faces whose own can differ by 2 eV. An insulator that is grown on a sheet may meet it quite differently, and its screening of the sheet's gap isn't included.", "A stack has a gap if r²SCAN gives it over 0.3 eV at its one k-point. The others are averaged in, and the mean is unsound if they are the majority.", "By our own rule, a cell is partly crystallised if its cations' strongest Bragg peak is over half a perfect crystal's. Glassy ones have 0.15 to 0.4 of it, and some lie between.", "The hybrid's gaps of these glasses can miss those of real films by about 2 eV either way. Silica's is 9.9 eV against a measured 8.9 (Afanas'ev and Stesmans, 2000).", "The quick quench leaves defects in some films, such as molecules of water, or silicon with under four anions."], "this_stack": {"electron_barrier_ev": 0.835, "hole_barrier_ev": 2.437, "r2scan_gap_at_one_k_point_ev": 2.104}, "mean_of_all_stacks": {"electron_barrier_ev": 0.601, "hole_barrier_ev": 2.67, "percent_with_a_gap": 100.0}, "partly_crystallised": false, "strongest_bragg_peak_of_the_cations": 0.201, "closest_pair_across_without_hydrogen": {"atoms": "S–O", "angstrom": 2.95}, "hydrogens_on_no_anion": 0, "oxygens_with_two_or_more_hydrogens": 0, "quench_ps": 15.0, "structure_from_learned_potential": {"lattice_angstrom": [[10.97, 0.0, 0.0], [-5.485, 9.5, 0.0], [0.0, 0.0, 24.688]], "sites_fractional": [["W", 0.1519, 0.6509, 0.0651], ["S", 0.8181, 0.3173, 0.0031], ["S", 0.8202, 0.3194, 0.1297], ["W", 0.3185, 0.9848, 0.0669], ["S", 0.9852, 0.6525, 0.0024], ["S", 0.9868, 0.6516, 0.1292], ["W", 0.1521, 0.1509, 0.0668], ["S", 0.8192, 0.8186, 0.0029], ["S", 0.8184, 0.8183, 0.1297], ["W", 0.319, 0.4848, 0.0662], ["S", 0.9864, 0.1511, 0.0031], ["S", 0.9855, 0.1519, 0.1296], ["W", 0.4857, 0.8183, 0.0659], ["S", 0.1529, 0.4841, 0.0023], ["S", 0.1524, 0.4858, 0.1289], ["W", 0.4864, 0.3188, 0.0672], ["S", 0.1517, 0.9843, 0.0042], ["S", 0.1524, 0.985, 0.1303], ["W", 0.6526, 0.6517, 0.0661], ["S", 0.3195, 0.317, 0.0036], ["S", 0.319, 0.3187, 0.1298], ["W", 0.8188, 0.9848, 0.0664], ["S", 0.4857, 0.6516, 0.0027], ["S", 0.4856, 0.6524, 0.1292], ["W", 0.6535, 0.1516, 0.0673], ["S", 0.3199, 0.8205, 0.0025], ["S", 0.317, 0.8162, 0.1283], ["W", 0.8194, 0.4852, 0.0661], ["S", 0.4875, 0.1525, 0.0054], ["S", 0.4859, 0.1515, 0.1304], ["W", 0.9851, 0.818, 0.0667], ["S", 0.6515, 0.4838, 0.003], ["S", 0.6536, 0.486, 0.1297], ["W", 0.9859, 0.3183, 0.066], ["S", 0.6525, 0.9859, 0.0032], ["S", 0.6514, 0.9839, 0.1298], ["Ti", 0.2695, 0.8146, 0.6805], ["O", 0.6592, 0.5543, 0.5529], ["O", 0.8047, 0.4196, 0.3487], ["O", 0.2881, 0.3366, 0.3693], ["O", 0.314, 0.5811, 0.5602], ["O", 0.4022, 0.2086, 0.4055], ["O", 0.7446, 0.3461, 0.5643], ["Ga", 0.2934, 0.7357, 0.5398], ["Ga", 0.1215, 0.2406, 0.6943], ["O", 0.5437, 0.8972, 0.6887], ["Ga", 0.6663, 0.5932, 0.344], ["Ga", 0.3105, 0.1614, 0.8454], ["Ga", 0.6569, 0.2297, 0.5012], ["O", 0.0339, 0.9169, 0.7219], ["O", 0.0382, 0.2182, 0.3165], ["O", 0.8097, 0.9706, 0.7169], ["O", 0.7021, 0.0813, 0.7908], ["O", 0.2332, 0.8798, 0.5284], ["O", 0.7284, 0.3356, 0.4414], ["Ga", 0.0826, 0.519, 0.6826], ["Ti", 0.3855, 0.2657, 0.3253], ["O", 0.9503, 0.8275, 0.5629], ["O", 0.388, 0.8227, 0.3433], ["O", 0.8937, 0.0196, 0.4256], ["Ti", 0.6305, 0.8953, 0.7487], ["O", 0.0247, 0.1158, 0.6368], ["O", 0.0078, 0.2024, 0.7555], ["O", 0.8774, 0.6377, 0.7705], ["Ti", 0.2896, 0.6913, 0.7905], ["O", 0.5015, 0.2385, 0.5273], ["Ti", 0.7513, 0.2706, 0.6409], ["O", 0.319, 0.1098, 0.9127], ["Ga", 0.8334, 0.0206, 0.6445], ["O", 0.2601, 0.195, 0.7065], ["O", 0.0987, 0.6409, 0.5593], ["O", 0.4636, 0.8558, 0.8003], ["O", 0.9238, 0.2638, 0.3984], ["O", 0.2866, 0.7162, 0.4618], ["Ti", 0.0387, 0.7602, 0.5195], ["Ti", 0.414, 0.0506, 0.3895], ["O", 0.1498, 0.0679, 0.8047], ["O", 0.5703, 0.2593, 0.6424], ["O", 0.4285, 0.3737, 0.6198], ["Ti", 0.0331, 0.8063, 0.3449], ["O", 0.3916, 0.0905, 0.3154], ["O", 0.1406, 0.8016, 0.2901], ["Ti", 0.1205, 0.1347, 0.5652], ["Ga", 0.8482, 0.5275, 0.4223], ["Ga", 0.33, 0.9079, 0.287], ["O", 0.0042, 0.4651, 0.7505], ["O", 0.073, 0.6988, 0.6706], ["Ti", 0.3053, 0.2923, 0.4454], ["O", 0.9045, 0.6415, 0.8696], ["Ga", 0.5942, 0.6048, 0.6919], ["O", 0.449, 0.9315, 0.2329], ["O", 0.9422, 0.4234, 0.6303], ["O", 0.2682, 0.66, 0.7143], ["Ti", 0.5651, 0.9389, 0.4778], ["O", 0.1836, 0.5327, 0.3664], ["O", 0.597, 0.0779, 0.3752], ["O", 0.7478, 0.9673, 0.323], ["O", 0.4362, 0.4528, 0.4735], ["O", 0.856, 0.3573, 0.831], ["O", 0.3355, 0.0121, 0.6851], ["O", 0.6275, 0.5967, 0.8457], ["O", 0.2192, 0.132, 0.4939], ["O", 0.5488, 0.4147, 0.3157], ["O", 0.4892, 0.6318, 0.6399], ["Ga", 0.3368, 0.0682, 0.5187], ["O", 0.2641, 0.0966, 0.5942], ["O", 0.5964, 0.7123, 0.752], ["O", 0.7486, 0.1176, 0.6204], ["O", 0.7298, 0.1064, 0.4908], ["O", 0.852, 0.6966, 0.3257], ["O", 0.5039, 0.8522, 0.5424], ["O", 0.0497, 0.9783, 0.3437], ["Ti", 0.9623, 0.544, 0.813], ["O", 0.0284, 0.6518, 0.395], ["Ti", 0.8633, 0.2583, 0.7713], ["O", 0.5651, 0.6824, 0.3372], ["O", 0.5794, 0.8371, 0.4251], ["Ti", 0.5771, 0.8465, 0.3508], ["Ga", 0.9219, 0.0349, 0.3492], ["Ti", 0.9461, 0.464, 0.5502], ["O", 0.7183, 0.7749, 0.5002], ["Ga", 0.9644, 0.0068, 0.7705], ["Ga", 0.7538, 0.2469, 0.381], ["Ti", 0.2311, 0.0024, 0.7504], ["O", 0.9018, 0.5724, 0.4976], ["O", 0.7701, 0.2667, 0.7139], ["Ga", 0.5271, 0.0433, 0.8203], ["O", 0.9539, 0.0712, 0.5255], ["Ga", 0.936, 0.7277, 0.704], ["O", 0.4052, 0.1034, 0.7962], ["Ti", 0.1225, 0.354, 0.3762], ["O", 0.2386, 0.8979, 0.3949], ["O", 0.8443, 0.8892, 0.8205], ["O", 0.3872, 0.3546, 0.8467], ["Ti", 0.8944, 0.9097, 0.4806], ["O", 0.5123, 0.4523, 0.7365], ["Ga", 0.7642, 0.7275, 0.5869], ["Ti", 0.3206, 0.4724, 0.6082], ["O", 0.1394, 0.6314, 0.8375], ["Ga", 0.5787, 0.3753, 0.5808], ["Ga", 0.8098, 0.7126, 0.8275], ["Ga", 0.6194, 0.587, 0.4803], ["Ga", 0.5253, 0.8143, 0.6184], ["O", 0.5491, 0.0829, 0.8917], ["Ga", 0.935, 0.1937, 0.4701], ["O", 0.7071, 0.5771, 0.4182], ["O", 0.9985, 0.8352, 0.4583], ["Ti", 0.3723, 0.1893, 0.6525], ["O", 0.2207, 0.8374, 0.7609], ["O", 0.7728, 0.6624, 0.6605], ["O", 0.3416, 0.5652, 0.8049], ["O", 0.1365, 0.2978, 0.4475], ["O", 0.9745, 0.3499, 0.513], ["Ti", 0.4871, 0.5269, 0.7983], ["Ti", 0.2252, 0.711, 0.3962], ["O", 0.2733, 0.2442, 0.2654], ["O", 0.1828, 0.4178, 0.6657], ["O", 0.7174, 0.8593, 0.6079], ["O", 0.3404, 0.7981, 0.6175], ["O", 0.1986, 0.3115, 0.5653], ["O", 0.4646, 0.0369, 0.4691], ["H", 0.431, 0.8413, 0.22], ["H", 0.3063, 0.298, 0.2324], ["H", 0.8809, 0.4629, 0.3231], ["H", 0.1098, 0.2153, 0.2932], ["H", 0.4326, 0.3849, 0.8816], ["H", 0.6469, 0.1305, 0.9018], ["H", 0.9199, 0.6512, 0.9083], ["H", 0.4004, 0.0963, 0.9138]]}, "structure_after_r2scan": {"lattice_angstrom": [[10.97, 0.0, 0.0], [-5.485, 9.5, 0.0], [0.0, 0.0, 24.688]], "sites_fractional": [["W", 0.1472, 0.6394, 0.0769], ["S", 0.8139, 0.3059, 0.014], ["S", 0.8151, 0.3069, 0.1412], ["W", 0.3139, 0.9734, 0.0777], ["S", 0.9803, 0.64, 0.0137], ["S", 0.9812, 0.6392, 0.141], ["W", 0.1474, 0.1392, 0.0773], ["S", 0.8147, 0.8062, 0.0138], ["S", 0.814, 0.8064, 0.1412], ["W", 0.3144, 0.474, 0.0771], ["S", 0.9814, 0.1397, 0.0137], ["S", 0.9811, 0.1396, 0.141], ["W", 0.4812, 0.8068, 0.0771], ["S", 0.1474, 0.4727, 0.0134], ["S", 0.1477, 0.4734, 0.1407], ["W", 0.4817, 0.3066, 0.0775], ["S", 0.1465, 0.9719, 0.0143], ["S", 0.1474, 0.9732, 0.1416], ["W", 0.6477, 0.6398, 0.0774], ["S", 0.3146, 0.3066, 0.0138], ["S", 0.3147, 0.3074, 0.1401], ["W", 0.8148, 0.9731, 0.0773], ["S", 0.4815, 0.6404, 0.0136], ["S", 0.481, 0.6402, 0.1409], ["W", 0.648, 0.1397, 0.078], ["S", 0.3145, 0.8074, 0.0136], ["S", 0.3128, 0.8052, 0.1403], ["W", 0.8141, 0.473, 0.0774], ["S", 0.4819, 0.1398, 0.0148], ["S", 0.4809, 0.1399, 0.1416], ["W", 0.9809, 0.8064, 0.0779], ["S", 0.6475, 0.473, 0.0137], ["S", 0.6479, 0.4734, 0.1411], ["W", 0.9812, 0.3063, 0.0773], ["S", 0.6482, 0.9738, 0.0138], ["S", 0.6488, 0.9729, 0.1409], ["Ti", 0.274, 0.8219, 0.6781], ["O", 0.6609, 0.5586, 0.5486], ["O", 0.7981, 0.4171, 0.3445], ["O", 0.2898, 0.3425, 0.3673], ["O", 0.3114, 0.5848, 0.5568], ["O", 0.3968, 0.2058, 0.4012], ["O", 0.7486, 0.3564, 0.5615], ["Ga", 0.2934, 0.7416, 0.5376], ["Ga", 0.1241, 0.2471, 0.6909], ["O", 0.549, 0.9036, 0.685], ["Ga", 0.6664, 0.601, 0.338], ["Ga", 0.3108, 0.161, 0.8466], ["Ga", 0.6669, 0.2391, 0.4995], ["O", 0.0408, 0.9242, 0.7194], ["O", 0.0412, 0.2226, 0.315], ["O", 0.8137, 0.9757, 0.7131], ["O", 0.7044, 0.0854, 0.7886], ["O", 0.2327, 0.8847, 0.5277], ["O", 0.7263, 0.3392, 0.4379], ["Ga", 0.0867, 0.5261, 0.6789], ["Ti", 0.3851, 0.2674, 0.3237], ["O", 0.9504, 0.8327, 0.5586], ["O", 0.3817, 0.8327, 0.3477], ["O", 0.8974, 0.0254, 0.4224], ["Ti", 0.6344, 0.8999, 0.7451], ["O", 0.0277, 0.1219, 0.6334], ["O", 0.0106, 0.2081, 0.7522], ["O", 0.8816, 0.6431, 0.7658], ["Ti", 0.2952, 0.6924, 0.7871], ["O", 0.5054, 0.2359, 0.5251], ["Ti", 0.7544, 0.2771, 0.639], ["O", 0.3049, 0.1053, 0.9145], ["Ga", 0.8357, 0.0265, 0.6408], ["O", 0.2639, 0.204, 0.7036], ["O", 0.0987, 0.6465, 0.5584], ["O", 0.4683, 0.8575, 0.7972], ["O", 0.9243, 0.271, 0.3969], ["O", 0.2735, 0.7151, 0.4602], ["Ti", 0.0396, 0.7643, 0.5157], ["Ti", 0.406, 0.0435, 0.3851], ["O", 0.1544, 0.0745, 0.8024], ["O", 0.5737, 0.2651, 0.639], ["O", 0.4335, 0.381, 0.6167], ["Ti", 0.0315, 0.8056, 0.3364], ["O", 0.3924, 0.0915, 0.3109], ["O", 0.1461, 0.8045, 0.283], ["Ti", 0.1234, 0.1385, 0.5623], ["Ga", 0.845, 0.5296, 0.4174], ["Ga", 0.3353, 0.9078, 0.2843], ["O", 0.0064, 0.4693, 0.7463], ["O", 0.0788, 0.7075, 0.6676], ["Ti", 0.3055, 0.2942, 0.442], ["O", 0.9111, 0.6495, 0.8648], ["Ga", 0.5969, 0.6104, 0.6876], ["O", 0.4868, 0.9154, 0.2508], ["O", 0.9433, 0.4309, 0.628], ["O", 0.2713, 0.6644, 0.711], ["Ti", 0.5639, 0.942, 0.4716], ["O", 0.1835, 0.5378, 0.3635], ["O", 0.5952, 0.0784, 0.3724], ["O", 0.7522, 0.9833, 0.3201], ["O", 0.4395, 0.4522, 0.4709], ["O", 0.8602, 0.3639, 0.8273], ["O", 0.3403, 0.0196, 0.6836], ["O", 0.6331, 0.604, 0.841], ["O", 0.221, 0.1342, 0.4908], ["O", 0.5449, 0.4198, 0.3126], ["O", 0.4924, 0.638, 0.6354], ["Ga", 0.3394, 0.0703, 0.5136], ["O", 0.2665, 0.1039, 0.5925], ["O", 0.5983, 0.7166, 0.7476], ["O", 0.7543, 0.1264, 0.6164], ["O", 0.7284, 0.11, 0.4866], ["O", 0.85, 0.6939, 0.3164], ["O", 0.5039, 0.8556, 0.5371], ["O", 0.0448, 0.9752, 0.3386], ["Ti", 0.9664, 0.5492, 0.8081], ["O", 0.0209, 0.6538, 0.3883], ["Ti", 0.8653, 0.2622, 0.769], ["O", 0.5708, 0.6966, 0.3298], ["O", 0.5804, 0.8433, 0.4182], ["Ti", 0.5777, 0.8594, 0.343], ["Ga", 0.9239, 0.0395, 0.346], ["Ti", 0.9493, 0.47, 0.5474], ["O", 0.7172, 0.7791, 0.4959], ["Ga", 0.9701, 0.0139, 0.7671], ["Ga", 0.7518, 0.2473, 0.3778], ["Ti", 0.2382, 0.009, 0.7494], ["O", 0.907, 0.5764, 0.4928], ["O", 0.7703, 0.2697, 0.7115], ["Ga", 0.5299, 0.043, 0.8203], ["O", 0.956, 0.0767, 0.5225], ["Ga", 0.9403, 0.7362, 0.6997], ["O", 0.4068, 0.104, 0.7972], ["Ti", 0.1225, 0.3586, 0.374], ["O", 0.2251, 0.8985, 0.3907], ["O", 0.8472, 0.8947, 0.816], ["O", 0.3969, 0.3562, 0.8443], ["Ti", 0.895, 0.9142, 0.4779], ["O", 0.5195, 0.4574, 0.7323], ["Ga", 0.7644, 0.7322, 0.5826], ["Ti", 0.3231, 0.4777, 0.6043], ["O", 0.144, 0.634, 0.8327], ["Ga", 0.5798, 0.3792, 0.5769], ["Ga", 0.8154, 0.719, 0.8229], ["Ga", 0.6209, 0.5918, 0.4757], ["Ga", 0.5284, 0.8208, 0.614], ["O", 0.5375, 0.0737, 0.8919], ["Ga", 0.936, 0.1971, 0.4673], ["O", 0.7087, 0.5858, 0.4126], ["O", 0.9981, 0.8391, 0.4554], ["Ti", 0.3756, 0.1955, 0.6503], ["O", 0.2259, 0.8426, 0.7583], ["O", 0.7768, 0.6713, 0.6564], ["O", 0.3439, 0.5632, 0.8009], ["O", 0.1367, 0.3, 0.445], ["O", 0.9739, 0.3513, 0.5112], ["Ti", 0.4912, 0.5268, 0.7947], ["Ti", 0.2174, 0.7123, 0.394], ["O", 0.2607, 0.2363, 0.267], ["O", 0.1851, 0.4233, 0.6614], ["O", 0.7201, 0.8665, 0.6031], ["O", 0.345, 0.8059, 0.6148], ["O", 0.2043, 0.3159, 0.5619], ["O", 0.4546, 0.0297, 0.4634], ["H", 0.4601, 0.8405, 0.2249], ["H", 0.2883, 0.2804, 0.2318], ["H", 0.8678, 0.4598, 0.3164], ["H", 0.1165, 0.2214, 0.292], ["H", 0.4407, 0.3907, 0.8792], ["H", 0.6097, 0.0661, 0.911], ["H", 0.9336, 0.6644, 0.9028], ["H", 0.3833, 0.0878, 0.9188]]}, "definitions": "The barrier for holes is the channel's valence edge less the insulator's, and that for electrons is the insulator's conduction edge less the channel's. By our own rule, the glass's valence edge passes over one filled level for every 20 anions, which in oxides usually puts it 0.2 to 0.7 eV under the highest, and with nitrogen can put it further. Its conduction edge passes over up to as many empty levels that are spread over fewer than ten atoms.", "run_times": ["r²SCAN and HSE06 on the channel in our DFT code, 2 runs (3 to 12 atoms): 22 to 28 s each on 16 vCPUs (AMD EPYC, Intel Xeon).", "melt, quench and vibrations of the glass with PET-MAD, 6 runs (110 atoms): 2,395 to 4,242 s each on 4 vCPUs (AMD EPYC).", "r²SCAN relaxation of the glass in our DFT code, 6 runs (110 atoms): 220 to 949 s each on 16 vCPUs (AMD EPYC, Intel Xeon).", "levels of the glass in our DFT code, once with HSE06 and twice with dielectric-dependent PBE0, 6 runs (110 atoms): 337 to 811 s each on 16 vCPUs (AMD EPYC, Intel Xeon).", "melt and quench of the film with PET-MAD, 16 runs (133 atoms): 2,153 to 2,574 s each on 4 vCPUs (AMD EPYC).", "relaxation of the sheet on the film with PET-MAD and D3, 16 runs (169 atoms): 456 to 1,053 s each on 4 vCPUs (AMD EPYC).", "r²SCAN+rVV10 relaxation of the stack in our DFT code, 16 runs (169 atoms): 63 to 134 s each on 16 vCPUs (AMD EPYC, Intel Xeon)."]}